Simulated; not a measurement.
{"fragment": "Co(CO)4", "formula": "CoC4O4", "covered_by": "Co*, 6 in the cell, or 5.4 a nm²", "face": "CoSi₂(111)", "about": "Part of a network of reactions for the thermal atomic layer deposition of CoSi2 on itself. The slab was cut from the crystal at rev-vdW-DF2's lattice (a = 5.349 Å), and is 10.7 Å thick, with its lowest 50% of atoms held and Si outermost. In rev-vdW-DF2 it had the lowest surface energy of 18 endings of 9 low-index faces that aren't polar, each in its smallest cell, at chemical potentials midway between those of the film's equilibria with its two neighbouring solids. In rev-vdW-DF2's tests of this slab with Cl, CO and an adatom, a finer k-mesh than the energies' moved an energy of adsorption by up to 0.02 eV (1.6%), a wider cell (where the site was the same) by 0.01 eV (1.2%), and more held layers by 0.09 eV (7.5%), where the percentages are of those energies' mean size.", "method": "Plane-wave PAW DFT in our DFT code. rev-vdW-DF2 made the structures and vibrations, from starts that learned potentials proposed, and r²SCAN+rVV10, optB88-vdW and RPBE are single points on those structures. optB88-vdW is close kin to rev-vdW-DF2, so their agreement shows little. RPBE has no dispersion, so it binds large fragments too weakly, to the slab and to each other. A star marks what is adsorbed. Energies are electronic, with no zero-point energy unless they say so. PET-MAD ran with D3 dispersion. The slab is Co36Si72, with its lowest 54 atoms held, in a cell of 1.12 nm² by 30 Å, with a dipole correction. Its k-mesh is 2×2 shifted for structures and 3×3 shifted for energies, which are extrapolated from a Gaussian smearing of 0.2 eV. Each energy had a search for lower electronic states. rev-vdW-DF2's also tested for a magnet, and the other methods have spin only where it found one. But r²SCAN+rVV10, which favours magnets, was tried with spin on this layer in any case. In a bond or a structure the slab's atoms are marked (s) and the layer's (l), and z is from the slab's highest atom under the layer alone. Atoms count as bonded within 1.22 times the sum of their covalent radii plus 0.1 Å, and hollows of different stacking aren't told apart. Wavenumbers are with the slab held still, so by the reduced mass the stretch of a bond to one of its atoms is too low, by up to about half where that atom is much the lighter. The layer is held still too, so the stretch of a heavy atom's bond to one of its light atoms can be several times too low. The layer serves as the surface. Its atoms stay near their places in the lowest arrangement found in which all touch the slab, and none of the slab's moves by over about 1.8 Å. Each energy is taken against that layer alone. Whatever the equation names is added to the whole layer. Whether such a layer would form, or last at a process's temperature, isn't tested here.", "the_layer_alone_in_rev-vdW-DF2": {"copies_by_their_bonds": {"Co to 3 Co and 4 Si": 6}}, "known_errors": ["Against 9 binding energies of H, O and small molecules on Ru, Rh and Ir, derived from measurements, the mean absolute error was 0.33 eV (29% of the mean size) in rev-vdW-DF2, 0.49 (43%) in r²SCAN+rVV10, 0.33 (29%) in optB88-vdW and 0.29 (25%) in RPBE. In rev-vdW-DF2, all of them were too strong. RPBE's error is mostly that of NH₃ and two alkanes, which it binds too weakly or not at all. In rev-vdW-DF2, 7 differences between them of over 0.2 eV (0.61 on average) were 25% off, and 100% had the right sign. So rev-vdW-DF2 missed our pass mark (0.2 eV and 25%, with differences under 50% off and 85% right in sign). Trends between faces are barely tested. No measured case had a halogen, a precursor or a large ligand, or was on Mo or a compound.", "In all 26 whole reactions that were checked against tabulated enthalpies (of metal halides, carbonyls and RuO₄), all four methods put the way from the gaseous precursor to the film too far uphill, by a mean 1.6 to 1.9 eV a molecule (47% to 57% of the mean size). Their spread doesn't show this error, and how it's shared among the steps is unknown.", "That check is of clean faces. Among spectators only two values were checked, water's binding among O on Ru and CO's barrier to burning among O on Rh (with 0.44 of a layer, against the measured 0.5), and the mean absolute error was 0.18 eV (20% of the mean size) in rev-vdW-DF2, 0.33 (37%) in r²SCAN+rVV10, 0.18 (21%) in optB88-vdW and 0.27 (30%) in RPBE. These are too few for a pass.", "A lower arrangement may exist. A fragment that is no step's reactant has seldom had such a start.", "Of 161 random states and tops on covered faces, a search twice as long from another seed found one lower by over 0.1 eV for 29 (18%), by 1.12 eV at most, and only a higher one for 25. It found one for 1 of the 2 that had none.", "In 14 random cases with no spin in the narrower cells, VASP's r²SCAN+rVV10 gave the saddles' heights over their two ends within 0.008 eV of this program's on average (1.0% of their mean size), and 0.04 eV at worst."], "search": "The learned potential PET-MAD relaxed 112 starts, and then 96 changes to the lowest. The starts brought the free molecule down onto the layer, and as that could bond its centre to the surface, 72 more were docked. Another learned potential relaxed the lowest again, with more starts. DFT relaxed 4 of the proposed structures.", "reaction": "Co(CO)4(g) → Co(CO)4*", "its_energy_eV": {"covered": {"rev-vdW-DF2": -3.34, "r²SCAN+rVV10": -3.31, "optB88-vdW": -3.28, "RPBE": -1.76, "range": "1.58 eV, 54% of their mean size (0.06 eV without RPBE)", "signs": "agree"}, "clean": {"rev-vdW-DF2": -1.89, "r²SCAN+rVV10": -2.08, "optB88-vdW": -1.81, "RPBE": -0.58}}, "rise_from_the_clean_face_eV": {"rev-vdW-DF2": -1.45, "r²SCAN+rVV10": -1.23, "optB88-vdW": -1.47, "RPBE": -1.18, "range": "0.29 eV, 22% of their mean size (0.24 eV without RPBE)", "signs": "agree"}, "in_rev-vdW-DF2": {"bonded": "Co to 2 Co and 1 Si; C to 1 Co (×2); O to 1 Co", "bonded_on_the_clean_face": "Co to 1 Co and 1 Si; C to 1 Co and 1 Si; O to 1 Si", "bonds_to_the_slab_Å": {"Co1–Si(s)": [2.43], "Co1–Co(l)": [2.56, 2.57], "C4–Co(l)": [1.88], "C8–Co(l)": [1.84], "O9–Co(l)": [2.0]}, "own_bonds_Å": {"Co1–C2": 1.76, "C2–O3": 1.15, "Co1–C4": 1.95, "C4–O5": 1.17, "Co1–C6": 1.79, "C6–O7": 1.15, "Co1–C8": 1.92, "C8–O9": 1.23}, "bader_charge_e": -0.73, "bader_charges_e": {"Co1": 0.5, "C2": 0.98, "O3": -1.09, "C4": 0.76, "O5": -1.09, "C6": 0.9, "O7": -1.12, "C8": 0.55, "O9": -1.13}, "work_function_eV": {"the_layer_alone": 4.79, "with_it": 5.44}, "wavenumbers_cm-1": "39 51 60 62 94 111 121 157 196 228 304 314 361 377 391 408 425 434 479 492 522 548 576 1481 1839 1977 2037", "structure_Å": "Co1 0.00 0.00 2.12; C2 0.45 -0.30 3.80; O3 0.74 -0.48 4.90; C4 -1.84 -0.63 2.29; O5 -2.55 -0.89 3.18; C6 -0.10 1.78 2.31; O7 -0.14 2.91 2.51; C8 0.85 -1.66 1.69; O9 0.55 -2.81 2.03; Si(s) 0.02 0.60 -0.24; Co(l) -1.83 -0.58 0.41; Co(l) 1.78 -0.71 0.42; Co(l) 0.03 -3.80 0.38"}, "doubts": ["Some of these results are doubtful; see the notes after them."], "notes_on_the_results": {"doubts": ["Co(CO)4* has a moment in r²SCAN+rVV10 that differs from rev-vdW-DF2's by over 2 μB, so that energy may include the slab's own magnetism.", "In rev-vdW-DF2 1 of 4 starts of Co(CO)4* didn't stay as they were. The lowest of those became Co(CO)3* + CO*, 0.97 eV below the given state, which may be short-lived.", "On PET-MAD 36 of 112 starts of Co(CO)4* broke up, so it may split as it lands. Its state is only the lowest that stayed whole.", "The layer alone has a moment in r²SCAN+rVV10 that differs from rev-vdW-DF2's by over 2 μB, so that energy may include the slab's own magnetism."]}, "run_times": ["a search for a fragment's layers with the learned potential PET-MAD (134 atoms): 1,951 s on 16 vCPUs (AMD EPYC).", "anneals by molecular dynamics, and relaxations with a learned potential, and not DFT (114 atoms): 98 s on one shared H100.", "relaxations with a learned potential, and not DFT, 2 runs (114 to 123 atoms): 1 to 37 s each on one shared H100.", "rev-vdW-DF2 relaxation of a slab in our DFT code, 9 runs (114 to 123 atoms): 91 to 2,616 s each on 16 vCPUs (AMD EPYC, Intel Xeon).", "rev-vdW-DF2 single point on a slab in our DFT code, with a search for lower electronic states, 4 runs (114 to 123 atoms): 42 to 898 s each on 16 vCPUs (AMD EPYC, Intel Xeon).", "a search for a fragment's poses with the learned potential PET-MAD (123 atoms): 2,813 s on 16 vCPUs (AMD EPYC).", "r²SCAN+rVV10 single point on a slab in our DFT code, with a search for lower electronic states, 2 runs (114 to 123 atoms): 181 to 324 s each on 16 vCPUs (AMD EPYC, Intel Xeon).", "optB88-vdW single point on a slab in our DFT code, with a search for lower electronic states, 2 runs (114 to 123 atoms): 54 to 183 s each on 16 vCPUs (AMD EPYC, Intel Xeon).", "RPBE single point on a slab in our DFT code, with a search for lower electronic states, 2 runs (114 to 123 atoms): 46 to 61 s each on 16 vCPUs (AMD EPYC).", "r²SCAN+rVV10 single point on a slab in our DFT code, with a search for lower electronic states, 2 runs (114 to 123 atoms): 510 to 613 s each on 32 vCPUs (AMD EPYC, Intel Xeon).", "rev-vdW-DF2 force constants of an adsorbate by finite differences in our DFT code, 2 runs (123 atoms): 462 to 1,943 s each on 16 vCPUs (AMD EPYC, Intel Xeon)."]}